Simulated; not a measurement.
{"property": "how strain changes a hop's barrier", "host": "zinc-blende ZnSe", "formula": "ZnSe", "defect": "an interstitial Ta", "symbol": "Ta_i", "method": "Plane-wave PAW DFT, in a supercell of 256 sites with one k-point away from Γ, Gaussian smearing of 0.01 eV and no symmetry, at 0 K and without vibrations, dispersion or spin–orbit coupling. The starts are the lowest form and the highest saddle of the lowest path for long-range travel that a search with elastic bands had found in r²SCAN, without strain and with an older build. r²SCAN relaxed the atoms to 0.005 eV/Å without strain, and to 0.01 at each strain of the series. The saddle, to twice those forces, came from a minimum-mode search that tested its curvature and order once but not its ends, and was mostly followed by relaxations across that mode and our own Newton steps along it. HSE06, PBEsol and DD-r²SCAN each moved the atoms again, without strain. Each method has its own lattice and elastic constants, and its cutoff's middle is 450 eV in r²SCAN, 390 eV in HSE06, 390 eV in PBEsol and 450 eV in DD-r²SCAN. DD-r²SCAN is a dielectric-dependent global hybrid on r²SCAN, whose 15.6% of exact exchange is the inverse of r²SCAN's optical permittivity. Each relaxed cell was searched for lower electronic states, with an open shell's net spin held. A strained one starts from the unstrained structure and magnetic order, so another form may come lower under strain. Dipoles come from the stress less the perfect supercell's, averaged over the defect's own symmetry. Charged formation energies have Kumagai and Oba's correction, with r²SCAN's static permittivity and its slope in the strain. Their dipoles take the band edge's own slope, in place of the program's estimated offset. A barrier is a plain difference of energies.", "known_error": "This kind missed its check against measurements. The main methods missed five measured migration volumes, all small, by 93% of their mean size on average. Only one was in a host with a gap, germanium, where r²SCAN has the right sign but over twice the size. No saddle's anisotropy was checked. A migration volume can depend on the supercell's size, mostly in oxides and Ge. In r²SCAN a larger supercell changed 13 of 77 migration volumes by over 10% and 0.5 Å³, with a median of 19% among those. Ten of them were among the 32 in oxides, and two among the five in Ge.", "definitions": "Strain and stress are positive in tension. The conventional cell's a lies along x and its b in the plane of x and y, and tensors are listed as xx, yy, zz, yz, xz and xy. The elastic dipole is minus the formation energy's slope in the strain, with the atoms' chemical potentials fixed. The relaxation volume is that energy's slope in the pressure, where 1 Å³ is 6.24 meV/GPa. It's the crystal's change of volume at a fixed number of sites. An atom's listed neighbours are only its nearest, and may leave out bonds that are over about a tenth longer. A charged defect's values depend on where its electrons go, and have the Fermi level tied to the valence band's top unless they name the conduction band. Where a strain splits either edge, dipoles and slopes take its mean. The barrier is the saddle's energy over the lowest form's, which needn't lie beside it, and leaves out the defect's formation. The migration dipole is the saddle's less the mean over the lowest form's orientations, and a positive migration volume means that pressure raises the barrier. Under biaxial strain the crystal is a film on the named plane with a free face, and under uniaxial stress a bar along the named direction with free sides, both by linear elasticity. Slopes are for the printed orientation under each equivalent plane or direction. The series takes at each sign the one that lowers the energy most, as if the defect could turn, and does so for the form and the saddle separately, so it gives the easiest copy of this hop, which needn't be enough for long-range travel. The barrier's slopes hold only while a strain splits the lowest form's orientations by less than kT.", "notes": ["By the search, a change of spin on the way could lower the barrier.", "This charge needn't be the stable one at a given Fermi level.", "PBEsol has no value for the saddle, since an atom moved 0.77 Å from r²SCAN's structure."], "host_crystal": {"space_group": "F-43m", "a_b_c_Å": {"r²SCAN": [5.667, 5.667, 5.667], "HSE06": [5.701, 5.701, 5.701], "PBEsol": [5.634, 5.634, 5.634], "DD-r²SCAN": [5.664, 5.664, 5.664]}, "volume_per_atom_Å3": {"r²SCAN": 22.74, "HSE06": 23.16, "PBEsol": 22.35, "DD-r²SCAN": 22.71}, "bulk_modulus_GPa": {"r²SCAN": 65, "HSE06": 62, "PBEsol": 65, "DD-r²SCAN": 67}, "elastic_constants_in_r²SCAN_GPa": {"C11": 90, "C12": 53, "C44": 41}, "band_gap_eV": {"r²SCAN": 1.88, "HSE06": 2.34, "PBEsol": 1.24, "DD-r²SCAN": 2.82}, "gap_under_pressure_meV_per_GPa": {"r²SCAN": 65.6, "HSE06": 72.1, "PBEsol": 60.9, "DD-r²SCAN": 69.9}}, "lowest_form": {"charge": 2, "net_spin_μB": 3, "structure_in_r²SCAN": {"point_group_within_0.04_Å": "-43m", "in_words": "One Ta lies between the sites, with 4 Zn at 2.75 Å and 6 Se at 2.80 Å. The largest moments, in μB, are 1.92 on Ta, 0.10 on Se, 0.10 on Se and 0.10 on Se.", "nearest_atoms_Å": ["Ta 0.00 0.00 0.00", "Zn -1.59 -1.58 1.58", "Zn 1.58 1.59 1.58", "Zn 1.58 -1.58 -1.59", "Zn -1.59 1.58 -1.59", "Se 0.00 0.00 2.80", "Se 0.00 0.00 -2.80", "Se 0.00 -2.80 0.00", "Se 2.80 0.00 0.00", "Se -2.80 0.00 0.00", "Se 0.00 2.80 0.00"]}, "Bader_charges_and_volumes_in_r²SCAN": "Ta +1.20 e and 16.8 Å³; the perfect host's Se -0.84 e and 30.9 Å³; the perfect host's Zn +0.84 e and 14.6 Å³", "elastic_dipole_eV": {"r²SCAN": [8.8, 8.8, 8.8, 0.0, 0.0, 0.0], "HSE06": [7.9, 7.9, 7.9, 0.0, 0.0, 0.0], "PBEsol": [8.2, 8.2, 8.2, 0.0, 0.0, 0.0], "DD-r²SCAN": [8.8, 8.8, 8.8, 0.0, 0.0, 0.0]}, "relaxation_volume_Å3": {"r²SCAN": 21.7, "HSE06": 20.4, "PBEsol": 20.1, "DD-r²SCAN": 21.1}, "relaxation_volume_with_the_Fermi_level_at_the_conduction_band_Å3": {"r²SCAN": 42.7, "HSE06": 43.5, "PBEsol": 39.6, "DD-r²SCAN": 43.5}}, "saddle": {"charge": 2, "net_spin_μB": 3, "structure_in_r²SCAN": {"point_group_within_0.04_Å": "1", "in_words": "One Ta has 3 Se at 2.50 to 2.56 Å and 1 Zn at 2.67 Å, and lies 0.75 Å from a site of Zn, which in the perfect crystal has 4 neighbours at a mean 2.45 Å. One Zn lies between the sites, with 3 Se at 2.39 to 2.55 Å, 1 Ta at 2.67 Å and 2 Zn at 2.77 to 2.83 Å. The host's other largest moves are Se by 0.39 Å, Zn by 0.32 Å and Zn by 0.30 Å. The largest moments, in μB, are 1.99 on Ta, 0.20 on Zn, 0.17 on Se and 0.14 on Se.", "nearest_atoms_Å": ["Zn 0.50 0.00 -1.24", "Ta -0.50 0.00 1.24", "Se 1.56 -2.05 -0.61", "Se 1.41 0.93 -3.32", "Se -1.49 -1.99 2.38", "Se 1.48 1.06 2.39", "Se -1.68 1.22 -0.69", "Zn 3.10 -0.61 -1.97", "Zn 0.02 2.66 -2.08"]}, "Bader_charges_and_volumes_in_r²SCAN": "Ta +1.21 e and 22.2 Å³; Zn +0.59 e and 14.9 Å³", "elastic_dipole_eV": {"r²SCAN": [14.8, 15.0, 13.5, 1.1, -0.3, -2.3], "HSE06": [13.8, 13.6, 12.5, 1.3, -0.1, -1.1], "DD-r²SCAN": [15.0, 15.2, 13.7, 1.1, -0.2, -1.8]}, "relaxation_volume_Å3": {"r²SCAN": 35.4, "HSE06": 34.3, "DD-r²SCAN": 35.1}, "relaxation_volume_with_the_Fermi_level_at_the_conduction_band_Å3": {"r²SCAN": 56.4, "HSE06": 57.4, "DD-r²SCAN": 57.6}}, "hop": {"largest_moves_between_its_ends": "Zn by (-0.2, 0.2, -2.8) Å and Ta by (1.2, -1.2, -1.6) Å", "barrier_eV": {"r²SCAN": 1.67, "HSE06": 1.76, "DD-r²SCAN": 1.77}, "migration_dipole_eV": {"r²SCAN": [5.9, 6.2, 4.6, 1.1, -0.3, -2.3], "HSE06": [5.9, 5.7, 4.6, 1.3, -0.1, -1.1], "DD-r²SCAN": [6.2, 6.4, 4.9, 1.1, -0.2, -1.8]}, "migration_volume_Å3": {"r²SCAN": 13.7, "HSE06": 13.9, "DD-r²SCAN": 14.0}, "slopes_of_the_barrier": {"meV_per_%_of_biaxial_strain": {"(0 0 1)": {"r²SCAN": -67, "HSE06": -63, "DD-r²SCAN": -68}, "(0 1 0)": {"r²SCAN": -33, "HSE06": -39, "DD-r²SCAN": -37}, "(1 0 0)": {"r²SCAN": -39, "HSE06": -35, "DD-r²SCAN": -40}}, "meV_per_%_of_strain_under_uniaxial_stress": {"[1 1 0]": {"r²SCAN": -11, "HSE06": -21, "DD-r²SCAN": -16}, "[1 -1 0]": {"r²SCAN": -56, "HSE06": -42, "DD-r²SCAN": -53}, "[1 0 -1]": {"r²SCAN": -20, "HSE06": -20, "DD-r²SCAN": -21}, "[0 1 1]": {"r²SCAN": -30, "HSE06": -31, "DD-r²SCAN": -31}, "[0 1 -1]": {"r²SCAN": -9, "HSE06": -4, "DD-r²SCAN": -9}, "[1 0 1]": {"r²SCAN": -13, "HSE06": -19, "DD-r²SCAN": -16}}}, "classical_rates_with_an_assumed_prefactor_of_1e13_per_s": {"at_400_°C": {"log10_of_hops_per_s": {"r²SCAN": 0.5, "HSE06": -0.2, "DD-r²SCAN": -0.2}, "factor_at_1_GPa_of_pressure": {"r²SCAN": 0.23, "HSE06": 0.22, "DD-r²SCAN": 0.22}, "range_of_the_methods_in_decades": 0.7}}}, "agreement_of_the_methods": "Each of the defect's volumes and slopes has 3 to 4 methods. Of the 14 that aren't close to zero, they agree on every sign, and their range is a median 8% of the largest size.", "series_in_r²SCAN": {"hydrostatic_pressure": {"volume_change_%": [-1.5, 0.0, 1.5], "pressure_GPa": [1.01, 0.0, -0.94], "lowest_form": {"mean_distance_from_Ta_to_its_4_nearest_Zn_Å": [2.738, 2.746, 2.755]}, "saddle": {"mean_distance_from_Ta_to_its_3_nearest_Se_Å": [2.524, 2.529, 2.533]}, "barrier_eV": [1.755, 1.672, 1.587]}, "biaxial_strain_on_(0 0 1)_unless_another_is_named": {"strain_%": [-2.0, -1.0, 0.0, 1.0, 2.0], "stress_GPa": [-1.73, -0.84, 0.0, 0.78, 1.52], "volume_change_per_unit_strain": 0.83, "lowest_form": {"mean_distance_from_Ta_to_its_4_nearest_Zn_Å": [2.737, 2.741, 2.746, 2.751, 2.756]}, "saddle": {"plane": ["(0 1 0)", "(0 1 0)", null, "(0 0 1)", "(0 0 1)"], "mean_distance_from_Ta_to_its_3_nearest_Se_Å": [2.522, 2.525, 2.529, 2.53, 2.532]}, "barrier_eV": [1.718, 1.7, 1.672, 1.599, 1.517]}, "uniaxial_stress_along_[1 1 0]_unless_another_is_named": {"strain_%": [-1.0, 0.0, 1.0], "stress_GPa": [-0.83, 0.0, 0.8], "volume_change_per_unit_strain": 0.42, "lowest_form": {"mean_distance_from_Ta_to_its_4_nearest_Zn_Å": [2.744, 2.746, 2.749]}, "saddle": {"direction": ["[0 1 -1]", null, "[1 -1 0]"], "mean_distance_from_Ta_to_its_3_nearest_Se_Å": [2.526, 2.529, 2.526]}, "barrier_eV": [1.679, 1.672, 1.613]}}, "run_times": ["r²SCAN relaxation and search for lower states of the perfect supercell, in the DFT code (256 atoms): 343 s on 32 vCPUs (Intel Xeon).", "r²SCAN relaxation and search for lower states, in the DFT code (257 atoms): 780 s on 32 vCPUs (Intel Xeon 6975P-C).", "r²SCAN relaxations and searches for lower states under strain of the perfect supercell, in the DFT code, 6 runs (256 atoms): 743 to 1,732 s each on 32 vCPUs (AMD EPYC 9755, Intel Xeon 6975P-C).", "r²SCAN relaxations and searches for lower states under strain, in the DFT code (257 atoms): 6,244 s on 32 vCPUs (AMD EPYC 9755).", "r²SCAN saddle search and search for lower states, in the DFT code (257 atoms): 12,937 s on 32 vCPUs (AMD EPYC 9755).", "r²SCAN saddle searches and searches for lower states under strain, in the DFT code (257 atoms): 7,250 s on 32 vCPUs (Intel Xeon 6975P-C).", "HSE06 relaxation and search for lower states of the perfect supercell, in the DFT code (256 atoms): 89 s on one H100.", "HSE06 relaxation and search for lower states, in the DFT code (257 atoms): 125 s on one H100.", "HSE06 saddle search and search for lower states, in the DFT code (257 atoms): 908 s on one H100.", "PBEsol relaxation and search for lower states of the perfect supercell, in the DFT code (256 atoms): 365 s on 32 vCPUs (AMD EPYC 9755).", "PBEsol relaxation and search for lower states, in the DFT code (257 atoms): 712 s on 32 vCPUs (AMD EPYC 9755).", "PBEsol saddle search and search for lower states, in the DFT code (257 atoms): 5,048 s on 32 vCPUs (Intel Xeon 6975P-C).", "DD-r²SCAN relaxation and search for lower states of the perfect supercell, in the DFT code (256 atoms): 132 s on one H100.", "DD-r²SCAN relaxation and search for lower states, in the DFT code (257 atoms): 138 s on one H100.", "DD-r²SCAN saddle search and search for lower states, in the DFT code (257 atoms): 289 s on one H100."]}